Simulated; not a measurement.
{"formula": "BaCuAs", "space_group": "P6_3/mmc", "property": "optical response and colour of a metal", "method": {"name": "r²SCAN+rVV10", "program": "dft", "known_error": "In our tests on 21 metals, its reflectance near 633 nm missed the measured one by 4 percentage points in the median, but by 19 to 28 in copper, TiN and AuAl₂, and in an earlier test by 38 in VN."}, "notes": ["The spectrum is that of independent particles, without local fields or spin–orbit coupling. The free electrons' damping isn't calculated, but taken as 0.1 eV. The transitions between bands are smeared by 0.1 eV, and their lifetimes, which would smooth peaks and dips, are left out.", "A reflectance is a flat surface's at normal incidence, and the colour is that of its mirror reflection in daylight. They and ε are means over polarisations. The film is free-standing and has that mean ε, and the sunlight is AM1.5G. The sphere is far smaller than the wavelength, and a value for a range is a mean over photon energy.", "r²SCAN+rVV10 puts the filled d bands of Cu too high, so any transitions from them begin too low, in a true metal by some tenths of an eV."], "caution": "Some of these results are doubtful; see the notes after them.", "values": {"unscreened_plasma_energy_of_free_electrons_eV": null, "polarisation_of_plasmon_and_onset": "none, as they are those of the mean ε", "lowest_plasmon_eV": null, "interband_onset_eV": null, "reflectance_percent": {"450 nm": 38, "550 nm": 44, "633 nm": 45, "650 nm": 44}, "permittivity_at_633_nm": {"ε1": 14, "ε2": 15}, "interband_ε2": {"0.5 eV": 0.27, "0.75 eV": 0.05, "1 eV": 1.1, "1.25 eV": 2.7, "1.5 eV": 4.6, "2 eV": 15, "3 eV": 8.7, "5 eV": 6.6}, "colour_CIELAB": {"L*": 72, "a*": -1, "b*": 7, "C*": 7}, "sunlight_absorbed_by_an_opaque_piece_percent": 62, "daylight_through_a_10_nm_film_percent": 31, "width_of_hyperbolic_range_eV": 0.0, "absorption_of_a_small_sphere_in_water_um2_per_um3": {"400 to 700 nm": 13, "700 to 1350 nm": 1.2}, "mean_interband_ε2_from_800_to_2500_nm": 1.7}, "structure": {"cell": {"a": 4.315, "c": 9.191}, "sites": [["Ba", "2a", 0, 0, 0], ["Cu", "2c", "1/3", "2/3", 0.25], ["As", "2d", "1/3", "2/3", 0.75]], "relaxed_in": "r²SCAN+rVV10", "starting_structure": "a calculated one from the Materials Project"}, "ground_state": {"method": "r²SCAN+rVV10", "program": "dft", "energy_above_hull_meV_per_atom": 0, "magnetic_order": "none"}, "notes_on_the_results": {"notes": ["In this method it is a semimetal, whose few free carriers depend on how the Fermi level is smeared. Their plasma energy comes out about 1.0 eV (1.1 across c and 0.6 along c), which is too rough to count as a value, and the plasmon gets none either.", "Up to 8 eV, the mean ε₂ of the transitions between bands has local peaks of 16 at 2.1 eV, 9.9 at 4.0 eV, 8.2 at 5.4 eV and 5.6 at 7.1 eV. It is already over 1 at 0.3 eV, the lowest energy that is looked at, so no onset is given. But it falls under 1 higher up. Counting only energies below 5 eV, it stays there longest from 0.42 eV, and that stretch ends at 0.99 eV.", "At 633 nm, by axis, ε is 13 + 20i across c and 15 + 4.7i along c. Depending on the polarisation, it reflects 49% across c and 36% along c, a contrast of 13 points.", "The absorption of a small sphere of it in water has no strong, clear peak between 0.5 and 5 eV, but rises to 43 μm² per μm³ by 5 eV. The sphere's plasmon needs ε₁ near −3.5 and a small ε₂.", "From 6.53 eV to 7.37 eV, ε₁ is negative for one polarisation and positive for another, and that is the widest of several such stretches. But to count as hyperbolic it has to be larger in size than ε₂ in both, and no such range is 0.05 eV wide. Within that stretch it comes nearest at 6.66 eV, where ε is −0.69 + 4.5i across c and 0.63 + 4.2i along c."]}, "run_times": {"this_property": ["r²SCAN+rVV10 single point with independent-particle optics (6 atoms, 500 k-points, 52 empty bands): 21 min on 4 vCPUs (AMD EPYC)."]}}